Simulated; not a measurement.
{"material": "amorphous Be₀.₉Ga₀.₁O₁.₀₅ on GaN", "family": "amorphous insulators on GaN and silicon carbide", "design": {"channel": "GaN", "host": "Be", "guest": "Ga", "share": 0.1, "nitrogen": 0}, "what": "one periodic stack of amorphous Be₀.₉Ga₀.₁O₁.₀₅ and GaN(0001), with two interfaces", "formula": "Be68Ga128H18N120O89", "method": "Quenched from the melt with the learned potential PET-MAD, and partly relaxed in r²SCAN with the channel's inner planes held. The barriers use this stack's line-up, HSE06 edges for the channel, and dielectric-dependent PBE0 edges for the vibrating glass. The channel is two mirrored halves, whose backs are capped with hydrogen and face each other across a gap.", "check_against_measurements": {"summary": "Barriers for holes were compared with 18 photoemission values from three groups, mostly of simple oxides on GaN. A change of insulator within one group's values was 0.63 eV off, against 1.03 eV for predicting no change, but among the metal oxides alone it was hardly better than predicting no change. Barriers for electrons failed the same check (1.6 eV off, no better than no change), and oxynitrides, the interface's own dipole and the other properties are unchecked.", "properties": {"barrier for holes": {"bar": "missed, with an error in a change of 0.63 eV, where 0.5 was allowed and predicting no change gives 1.03", "least_change_taken_as_resolved": "0.65 eV"}}, "failed": {"barrier for electrons": "an error in a change of 1.63 eV, against a bar of 0.50 and 1.60 for predicting no change"}}, "known_limit": "Against 12 measured cases on GaN and SiC, ten of this method's conduction edges were within about 0.8 eV, as often high as low. MgO's was about 3 eV too low, and that of an oxide of Al and Ti 1.5 eV too high. So a change in the barrier for electrons between insulators was no better than predicting none.", "caveats": ["By our own rule, a cell is partly crystallised if its cations' strongest Bragg peak is over half a perfect crystal's. Glassy ones have 0.15 to 0.4 of it, and some lie between.", "The hybrid's gaps of these glasses can miss those of real films by about 2 eV either way. Silica's is 9.9 eV against a measured 8.9 (Afanas'ev and Stesmans, 2000), and MgO's barriers on GaN are 2.3 eV for holes and 0.1 for electrons, against a measured 1.2 and 2.8 (Supardan and colleagues, 2019)."], "quench_ps": 14.4, "partly_crystallised": false, "strongest_bragg_peak_of_the_cations": 0.163, "barriers_ev": {"electrons": 2.351, "holes": 1.94}, "r2scan_gap_at_one_k_point_ev": 2.402, "largest_force_left_ev_angstrom": 0.076, "structure_from_learned_potential": {"lattice_angstrom": [[9.567, 5.524, 0.0], [-9.567, 5.524, 0.0], [0.0, 0.0, 44.97]], "sites_fractional": [["Ga", 0.9889, 0.4923, 0.6233], ["Ga", 0.1676, 0.8318, 0.6234], ["Ga", 0.003, 0.0001, 0.6253], ["Ga", 0.1634, 0.3426, 0.625], ["Ga", 0.3328, 0.6659, 0.6229], ["Ga", 0.3296, 0.1655, 0.6246], ["Ga", 0.5001, 0.504, 0.6226], ["Ga", 0.6659, 0.8348, 0.6264], ["Ga", 0.4966, 0.9965, 0.6216], ["Ga", 0.659, 0.3295, 0.6235], ["Ga", 0.8368, 0.6678, 0.6215], ["Ga", 0.8441, 0.1652, 0.6246], ["N", 0.1615, 0.6609, 0.6102], ["N", 0.3309, 0.0003, 0.6087], ["N", 0.1644, 0.1719, 0.6116], ["N", 0.3325, 0.501, 0.6087], ["N", 0.5004, 0.8313, 0.6091], ["N", 0.4949, 0.3328, 0.6096], ["N", 0.6705, 0.6715, 0.6099], ["N", 0.8332, 0.994, 0.6107], ["N", 0.6704, 0.1651, 0.6117], ["N", 0.8253, 0.4953, 0.6086], ["N", 0.0037, 0.8357, 0.6089], ["N", 0.9975, 0.3339, 0.6078], ["Ga", 0.1657, 0.6655, 0.5664], ["Ga", 0.3325, 0.0002, 0.5658], ["Ga", 0.1662, 0.1677, 0.5672], ["Ga", 0.3326, 0.4996, 0.5659], ["Ga", 0.5006, 0.8326, 0.566], ["Ga", 0.4991, 0.3332, 0.5662], ["Ga", 0.6673, 0.668, 0.5664], ["Ga", 0.8332, 0.9986, 0.5669], ["Ga", 0.6684, 0.167, 0.5668], ["Ga", 0.8325, 0.4992, 0.5657], ["Ga", 0.0009, 0.8342, 0.5659], ["Ga", 0.0001, 0.3334, 0.5656], ["N", 0.0, 0.5, 0.5519], ["N", 0.1667, 0.8333, 0.5519], ["N", 0.0, 0.0, 0.5519], ["N", 0.1667, 0.3333, 0.5519], ["N", 0.3333, 0.6667, 0.5519], ["N", 0.3333, 0.1667, 0.5519], ["N", 0.5, 0.5, 0.5519], ["N", 0.6667, 0.8333, 0.5519], ["N", 0.5, 0.0, 0.5519], ["N", 0.6667, 0.3333, 0.5519], ["N", 0.8333, 0.6667, 0.5519], ["N", 0.8333, 0.1667, 0.5519], ["Ga", 0.0, 0.5, 0.5084], ["Ga", 0.1667, 0.8333, 0.5084], ["Ga", 0.0, 0.0, 0.5084], ["Ga", 0.1667, 0.3333, 0.5084], ["Ga", 0.3333, 0.6667, 0.5084], ["Ga", 0.3333, 0.1667, 0.5084], ["Ga", 0.5, 0.5, 0.5084], ["Ga", 0.6667, 0.8333, 0.5084], ["Ga", 0.5, 0.0, 0.5084], ["Ga", 0.6667, 0.3333, 0.5084], ["Ga", 0.8333, 0.6667, 0.5084], ["Ga", 0.8333, 0.1667, 0.5084], ["N", 0.1667, 0.6667, 0.4942], ["N", 0.3333, 1.0, 0.4942], ["N", 0.1667, 0.1667, 0.4942], ["N", 0.3333, 0.5, 0.4942], ["N", 0.5, 0.8333, 0.4942], ["N", 0.5, 0.3333, 0.4942], ["N", 0.6667, 0.6667, 0.4942], ["N", 0.8333, 1.0, 0.4942], ["N", 0.6667, 0.1667, 0.4942], ["N", 0.8333, 0.5, 0.4942], ["N", 0.0, 0.8333, 0.4942], ["N", 1.0, 0.3333, 0.4942], ["Ga", 0.1667, 0.6667, 0.4507], ["Ga", 0.3333, 1.0, 0.4507], ["Ga", 0.1667, 0.1667, 0.4507], ["Ga", 0.3333, 0.5, 0.4507], ["Ga", 0.5, 0.8333, 0.4507], ["Ga", 0.5, 0.3333, 0.4507], ["Ga", 0.6667, 0.6667, 0.4507], ["Ga", 0.8333, 1.0, 0.4507], ["Ga", 0.6667, 0.1667, 0.4507], ["Ga", 0.8333, 0.5, 0.4507], ["Ga", 0.0, 0.8333, 0.4507], ["Ga", 1.0, 0.3333, 0.4507], ["N", 0.0, 0.5, 0.4364], ["N", 0.1667, 0.8333, 0.4364], ["N", 0.0, 0.0, 0.4364], ["N", 0.1667, 0.3333, 0.4364], ["N", 0.3333, 0.6667, 0.4364], ["N", 0.3333, 0.1667, 0.4364], ["N", 0.5, 0.5, 0.4364], ["N", 0.6667, 0.8333, 0.4364], ["N", 0.5, 0.0, 0.4364], ["N", 0.6667, 0.3333, 0.4364], ["N", 0.8333, 0.6667, 0.4364], ["N", 0.8333, 0.1667, 0.4364], ["Ga", 0.0, 0.5, 0.3929], ["Ga", 0.1667, 0.8333, 0.3929], ["Ga", 0.0, 0.0, 0.3929], ["Ga", 0.1667, 0.3333, 0.3929], ["Ga", 0.3333, 0.6667, 0.3929], ["Ga", 0.3333, 0.1667, 0.3929], ["Ga", 0.5, 0.5, 0.3929], ["Ga", 0.6667, 0.8333, 0.3929], ["Ga", 0.5, 0.0, 0.3929], ["Ga", 0.6667, 0.3333, 0.3929], ["Ga", 0.8333, 0.6667, 0.3929], ["Ga", 0.8333, 0.1667, 0.3929], ["N", 0.1667, 0.6667, 0.3787], ["N", 0.3333, 1.0, 0.3787], ["N", 0.1667, 0.1667, 0.3787], ["N", 0.3333, 0.5, 0.3787], ["N", 0.5, 0.8333, 0.3787], ["N", 0.5, 0.3333, 0.3787], ["N", 0.6667, 0.6667, 0.3787], ["N", 0.8333, 1.0, 0.3787], ["N", 0.6667, 0.1667, 0.3787], ["N", 0.8333, 0.5, 0.3787], ["N", 0.0, 0.8333, 0.3787], ["N", 1.0, 0.3333, 0.3787], ["H", 0.3333, 1.0, 0.356], ["H", 0.1667, 0.1667, 0.356], ["H", 0.3333, 0.5, 0.356], ["H", 0.5, 0.8333, 0.356], ["H", 0.6667, 0.6667, 0.356], ["H", 0.6667, 0.1667, 0.356], ["H", 0.8333, 0.5, 0.356], ["H", 0.0, 0.8333, 0.356], ["H", 1.0, 0.3333, 0.356], ["Ga", 0.9992, 0.4992, 0.0005], ["Ga", 0.1737, 0.8361, 0.998], ["Ga", 0.0103, 0.0082, 0.9976], ["Ga", 0.1762, 0.3393, 0.0005], ["Ga", 0.3334, 0.6668, 0.9992], ["Ga", 0.3433, 0.1729, 0.0009], ["Ga", 0.5019, 0.5083, 0.9997], ["Ga", 0.6722, 0.8342, 0.0034], ["Ga", 0.5061, 0.0006, 0.9996], ["Ga", 0.6683, 0.337, 0.0023], ["Ga", 0.8373, 0.6675, 0.0015], ["Ga", 0.8395, 0.1709, 0.0026], ["N", 0.1656, 0.6675, 0.0136], ["N", 0.3395, 0.0027, 0.0134], ["N", 0.1736, 0.1703, 0.014], ["N", 0.3361, 0.5051, 0.0155], ["N", 0.5012, 0.8324, 0.0144], ["N", 0.5035, 0.342, 0.0149], ["N", 0.672, 0.6679, 0.0154], ["N", 0.8424, 0.0039, 0.0143], ["N", 0.6703, 0.1691, 0.0149], ["N", 0.8363, 0.5009, 0.016], ["N", 0.0068, 0.8391, 0.0122], ["N", 0.0075, 0.3368, 0.0144], ["Ga", 0.1666, 0.6668, 0.0572], ["Ga", 0.334, 0.0, 0.0573], ["Ga", 0.1673, 0.167, 0.0574], ["Ga", 0.3339, 0.5009, 0.058], ["Ga", 0.4991, 0.8327, 0.0578], ["Ga", 0.5002, 0.335, 0.058], ["Ga", 0.6669, 0.6657, 0.0583], ["Ga", 0.8355, 0.0006, 0.0579], ["Ga", 0.6666, 0.1666, 0.0581], ["Ga", 0.8339, 0.5001, 0.0585], ["Ga", 0.0015, 0.8348, 0.0568], ["Ga", 0.0018, 0.3345, 0.0579], ["N", 0.0, 0.5, 0.072], ["N", 0.1667, 0.8333, 0.072], ["N", 0.0, 0.0, 0.072], ["N", 0.1667, 0.3333, 0.072], ["N", 0.3333, 0.6667, 0.072], ["N", 0.3333, 0.1667, 0.072], ["N", 0.5, 0.5, 0.072], ["N", 0.6667, 0.8333, 0.072], ["N", 0.5, 0.0, 0.072], ["N", 0.6667, 0.3333, 0.072], ["N", 0.8333, 0.6667, 0.072], ["N", 0.8333, 0.1667, 0.072], ["Ga", 0.0, 0.5, 0.1155], ["Ga", 0.1667, 0.8333, 0.1155], ["Ga", 0.0, 0.0, 0.1155], ["Ga", 0.1667, 0.3333, 0.1155], ["Ga", 0.3333, 0.6667, 0.1155], ["Ga", 0.3333, 0.1667, 0.1155], ["Ga", 0.5, 0.5, 0.1155], ["Ga", 0.6667, 0.8333, 0.1155], ["Ga", 0.5, 0.0, 0.1155], ["Ga", 0.6667, 0.3333, 0.1155], ["Ga", 0.8333, 0.6667, 0.1155], ["Ga", 0.8333, 0.1667, 0.1155], ["N", 0.1667, 0.6667, 0.1297], ["N", 0.3333, 1.0, 0.1297], ["N", 0.1667, 0.1667, 0.1297], ["N", 0.3333, 0.5, 0.1297], ["N", 0.5, 0.8333, 0.1297], ["N", 0.5, 0.3333, 0.1297], ["N", 0.6667, 0.6667, 0.1297], ["N", 0.8333, 1.0, 0.1297], ["N", 0.6667, 0.1667, 0.1297], ["N", 0.8333, 0.5, 0.1297], ["N", 0.0, 0.8333, 0.1297], ["N", 1.0, 0.3333, 0.1297], ["Ga", 0.1667, 0.6667, 0.1733], ["Ga", 0.3333, 1.0, 0.1733], ["Ga", 0.1667, 0.1667, 0.1733], ["Ga", 0.3333, 0.5, 0.1733], ["Ga", 0.5, 0.8333, 0.1733], ["Ga", 0.5, 0.3333, 0.1733], ["Ga", 0.6667, 0.6667, 0.1733], ["Ga", 0.8333, 1.0, 0.1733], ["Ga", 0.6667, 0.1667, 0.1733], ["Ga", 0.8333, 0.5, 0.1733], ["Ga", 0.0, 0.8333, 0.1733], ["Ga", 1.0, 0.3333, 0.1733], ["N", 0.0, 0.5, 0.1875], ["N", 0.1667, 0.8333, 0.1875], ["N", 0.0, 0.0, 0.1875], ["N", 0.1667, 0.3333, 0.1875], ["N", 0.3333, 0.6667, 0.1875], ["N", 0.3333, 0.1667, 0.1875], ["N", 0.5, 0.5, 0.1875], ["N", 0.6667, 0.8333, 0.1875], ["N", 0.5, 0.0, 0.1875], ["N", 0.6667, 0.3333, 0.1875], ["N", 0.8333, 0.6667, 0.1875], ["N", 0.8333, 0.1667, 0.1875], ["Ga", 0.0, 0.5, 0.231], ["Ga", 0.1667, 0.8333, 0.231], ["Ga", 0.0, 0.0, 0.231], ["Ga", 0.1667, 0.3333, 0.231], ["Ga", 0.3333, 0.6667, 0.231], ["Ga", 0.3333, 0.1667, 0.231], ["Ga", 0.5, 0.5, 0.231], ["Ga", 0.6667, 0.8333, 0.231], ["Ga", 0.5, 0.0, 0.231], ["Ga", 0.6667, 0.3333, 0.231], ["Ga", 0.8333, 0.6667, 0.231], ["Ga", 0.8333, 0.1667, 0.231], ["N", 0.1667, 0.6667, 0.2452], ["N", 0.3333, 1.0, 0.2452], ["N", 0.1667, 0.1667, 0.2452], ["N", 0.3333, 0.5, 0.2452], ["N", 0.5, 0.8333, 0.2452], ["N", 0.5, 0.3333, 0.2452], ["N", 0.6667, 0.6667, 0.2452], ["N", 0.8333, 1.0, 0.2452], ["N", 0.6667, 0.1667, 0.2452], ["N", 0.8333, 0.5, 0.2452], ["N", 0.0, 0.8333, 0.2452], ["N", 1.0, 0.3333, 0.2452], ["H", 0.3333, 1.0, 0.2679], ["H", 0.1667, 0.1667, 0.2679], ["H", 0.3333, 0.5, 0.2679], ["H", 0.5, 0.8333, 0.2679], ["H", 0.6667, 0.6667, 0.2679], ["H", 0.6667, 0.1667, 0.2679], ["H", 0.8333, 0.5, 0.2679], ["H", 0.0, 0.8333, 0.2679], ["H", 1.0, 0.3333, 0.2679], ["O", 0.1455, 0.5781, 0.7069], ["Be", 0.3329, 0.4078, 0.8877], ["O", 0.7283, 0.0959, 0.8317], ["O", 0.1213, 0.08, 0.8605], ["O", 0.1058, 0.4308, 0.8137], ["Ga", 0.2727, 0.2988, 0.724], ["O", 0.6406, 0.3655, 0.8789], ["O", 0.0673, 0.7772, 0.7592], ["O", 0.9917, 0.2242, 0.8675], ["O", 0.1886, 0.0012, 0.9136], ["O", 0.0861, 0.216, 0.7806], ["Be", 0.5994, 0.1784, 0.7792], ["Be", 0.9184, 0.3075, 0.9448], ["Be", 0.7142, 0.6486, 0.7721], ["O", 0.5317, 0.1613, 0.9179], ["O", 0.9596, 0.3552, 0.9138], ["Be", 0.235, 0.713, 0.7244], ["Be", 0.2413, 0.2481, 0.786], ["Be", 0.0717, 0.8938, 0.7367], ["Be", 0.4626, 0.7462, 0.7943], ["Be", 0.6477, 0.9764, 0.7603], ["O", 0.8818, 0.6615, 0.6614], ["O", 0.5813, 0.9057, 0.7946], ["Ga", 0.2279, 0.2107, 0.9417], ["O", 0.5881, 0.2928, 0.7566], ["Be", 0.7551, 0.001, 0.8017], ["O", 0.9863, 0.9462, 0.7616], ["Be", 0.7051, 0.9523, 0.6955], ["Be", 0.6331, 0.8552, 0.8913], ["Be", 0.8555, 0.3459, 0.7613], ["Ga", 0.3408, 0.9278, 0.8719], ["O", 0.0884, 0.8896, 0.8157], ["O", 0.2559, 0.6798, 0.757], ["Be", 0.1221, 0.6421, 0.881], ["Be", 0.3366, 0.0082, 0.7117], ["O", 0.2004, 0.0014, 0.7154], ["O", 0.7561, 0.5317, 0.7156], ["Be", 0.6014, 0.6953, 0.9467], ["O", 0.4884, 0.1405, 0.7049], ["Be", 0.0002, 0.3391, 0.6719], ["O", 0.3744, 0.1959, 0.9597], ["Be", 0.8466, 0.926, 0.7448], ["Be", 0.4881, 0.5072, 0.6928], ["Be", 0.5074, 0.6954, 0.6763], ["O", 0.4873, 0.7506, 0.8754], ["Ga", 0.7035, 0.0003, 0.9465], ["O", 0.6473, 0.8393, 0.6683], ["O", 0.0514, 0.5001, 0.8655], ["O", 0.3299, 0.4178, 0.8004], ["Be", 0.2369, 0.1087, 0.8855], ["O", 0.1275, 0.6403, 0.9151], ["Be", 0.8432, 0.8041, 0.8876], ["Be", 0.254, 0.9258, 0.9293], ["Be", 0.0228, 0.7944, 0.6753], ["O", 0.0322, 0.9576, 0.6655], ["Ga", 0.8371, 0.5381, 0.8062], ["Be", 0.816, 0.227, 0.7081], ["Be", 0.9853, 0.1573, 0.6941], ["O", 0.5412, 0.0015, 0.9597], ["O", 0.1589, 0.4298, 0.6613], ["O", 0.8294, 0.6279, 0.962], ["O", 0.2653, 0.2519, 0.9019], ["Be", 0.5125, 0.0097, 0.9234], ["O", 0.2989, 0.6412, 0.9588], ["O", 0.172, 0.8127, 0.665], ["Be", 0.9345, 0.9199, 0.6928], ["O", 0.5553, 0.0523, 0.7515], ["O", 0.4434, 0.9077, 0.8429], ["Be", 0.2335, 0.7161, 0.9403], ["O", 0.8299, 0.6949, 0.7954], ["Be", 0.5646, 0.0875, 0.6824], ["O", 0.7343, 0.7437, 0.7434], ["O", 0.3586, 0.8968, 0.912], ["O", 0.3766, 0.6564, 0.8209], ["Be", 0.1459, 0.038, 0.829], ["Be", 0.4937, 0.3515, 0.7619], ["O", 0.6603, 0.3452, 0.9613], ["Be", 0.001, 0.3579, 0.8817], ["O", 0.2025, 0.8311, 0.9575], ["O", 0.7624, 0.2315, 0.7838], ["Be", 0.3281, 0.8375, 0.6739], ["O", 0.4619, 0.975, 0.6617], ["O", 0.467, 0.6544, 0.767], ["O", 0.8552, 0.5317, 0.9171], ["O", 0.3875, 0.1172, 0.8675], ["O", 0.9519, 0.8041, 0.7087], ["O", 0.497, 0.4923, 0.8791], ["O", 0.3452, 0.8648, 0.7122], ["O", 0.4898, 0.5588, 0.961], ["O", 0.5788, 0.505, 0.7737], ["Be", 0.4501, 0.6349, 0.8975], ["O", 0.5952, 0.8757, 0.7298], ["Be", 0.347, 0.3334, 0.828], ["Be", 0.6281, 0.6132, 0.8898], ["Be", 0.7356, 0.4232, 0.7411], ["Ga", 0.07, 0.6167, 0.7704], ["Be", 0.9952, 0.832, 0.7852], ["Be", 0.0462, 0.9492, 0.9294], ["O", 0.8897, 0.0049, 0.815], ["O", 0.327, 0.1592, 0.6654], ["O", 0.7695, 0.6427, 0.8782], ["O", 0.7862, 0.9013, 0.8764], ["O", 0.2128, 0.3545, 0.9597], ["O", 0.3502, 0.6993, 0.6657], ["Be", 0.5529, 0.4128, 0.8608], ["Be", 0.5564, 0.0124, 0.8214], ["O", 0.8628, 0.9901, 0.7081], ["O", 0.4444, 0.3628, 0.7042], ["O", 0.022, 0.4178, 0.7595], ["O", 0.335, 0.2622, 0.7585], ["Be", 0.9905, 0.5059, 0.9233], ["O", 0.5019, 0.5572, 0.6609], ["Be", 0.5939, 0.1918, 0.7323], ["O", 0.6349, 0.9796, 0.9094], ["O", 0.9204, 0.82, 0.9173], ["Be", 0.2185, 0.5658, 0.6788], ["O", 0.3219, 0.5131, 0.9106], ["Ga", 0.8608, 0.0562, 0.8522], ["Be", 0.3189, 0.5822, 0.7508], ["O", 0.8497, 0.165, 0.9608], ["O", 0.6292, 0.3368, 0.6651], ["Be", 0.185, 0.0807, 0.6853], ["O", 0.273, 0.1691, 0.8141], ["O", 0.6916, 0.8401, 0.9623], ["Be", 0.2621, 0.4829, 0.8236], ["Be", 0.761, 0.2446, 0.8178], ["Be", 0.4571, 0.5228, 0.783], ["O", 0.6086, 0.7071, 0.9127], ["O", 0.7009, 0.0954, 0.6924], ["Be", 0.1325, 0.228, 0.8629], ["Be", 0.091, 0.4273, 0.7265], ["Be", 0.0737, 0.3478, 0.7848], ["O", 0.0421, 0.63, 0.8123], ["O", 0.062, 0.0444, 0.9565], ["Be", 0.4312, 0.1879, 0.8261], ["O", 0.9407, 0.4507, 0.9605], ["Ga", 0.8013, 0.484, 0.679], ["O", 0.9183, 0.4233, 0.6627], ["O", 0.8043, 0.0168, 0.7659], ["Be", 0.9635, 0.062, 0.7821], ["O", 0.1677, 0.7779, 0.8615], ["O", 0.7658, 0.3036, 0.7275], ["Be", 0.4861, 0.9229, 0.7302], ["O", 0.4955, 0.3495, 0.8315], ["O", 0.8356, 0.4005, 0.8291], ["O", 0.527, 0.135, 0.8105], ["Be", 0.5242, 0.2359, 0.9456], ["O", 0.9769, 0.2913, 0.7071], ["Be", 0.8027, 0.4744, 0.9515], ["Be", 0.0175, 0.4827, 0.8314], ["Be", 0.812, 0.6874, 0.7217], ["Be", 0.1073, 0.7754, 0.83], ["Be", 0.431, 0.7627, 0.8463], ["Be", 0.882, 0.6789, 0.9306], ["Be", 0.574, 0.7229, 0.7358], ["Be", 0.7666, 0.5032, 0.8887], ["O", 0.8516, 0.4925, 0.7668], ["Be", 0.323, 0.514, 0.9457], ["O", 0.1361, 0.182, 0.6987], ["O", 0.2628, 0.3714, 0.853], ["O", 0.4936, 0.6323, 0.7091], ["O", 0.2392, 0.4403, 0.7353], ["Be", 0.4688, 0.2584, 0.6838], ["O", 0.944, 0.1805, 0.6595], ["Be", 0.5293, 0.2161, 0.8875]]}, "structure_after_r2scan": {"lattice_angstrom": [[9.567, 5.524, 0.0], [-9.567, 5.524, 0.0], [0.0, 0.0, 44.97]], "sites_fractional": [["Ga", 0.9876, 0.4905, 0.6233], ["Ga", 0.1664, 0.8303, 0.6234], ["Ga", 0.0018, 0.9988, 0.6252], ["Ga", 0.1625, 0.3415, 0.6249], ["Ga", 0.3316, 0.6643, 0.6229], ["Ga", 0.3285, 0.1641, 0.6245], ["Ga", 0.4993, 0.5025, 0.6225], ["Ga", 0.6644, 0.833, 0.6261], ["Ga", 0.4952, 0.9948, 0.6216], ["Ga", 0.658, 0.3285, 0.6235], ["Ga", 0.8359, 0.6664, 0.6216], ["Ga", 0.843, 0.1638, 0.6245], ["N", 0.1604, 0.6593, 0.6102], ["N", 0.3297, 0.999, 0.6087], ["N", 0.1634, 0.1706, 0.6115], ["N", 0.3319, 0.5001, 0.6087], ["N", 0.4991, 0.8299, 0.609], ["N", 0.4939, 0.3315, 0.6095], ["N", 0.6698, 0.6701, 0.6099], ["N", 0.8322, 0.9927, 0.6105], ["N", 0.6692, 0.1639, 0.6118], ["N", 0.8245, 0.4941, 0.6085], ["N", 0.0028, 0.8344, 0.6089], ["N", 0.9967, 0.3327, 0.6077], ["Ga", 0.1656, 0.6654, 0.5665], ["Ga", 0.3323, 0.0, 0.5658], ["Ga", 0.166, 0.1677, 0.5672], ["Ga", 0.3325, 0.4996, 0.5659], ["Ga", 0.5004, 0.8324, 0.566], ["Ga", 0.4989, 0.3331, 0.5662], ["Ga", 0.6674, 0.668, 0.5664], ["Ga", 0.8331, 0.9984, 0.5668], ["Ga", 0.6681, 0.1668, 0.5669], ["Ga", 0.8324, 0.4991, 0.5657], ["Ga", 0.0008, 0.8341, 0.566], ["Ga", 0.0, 0.3334, 0.5656], ["N", 0.0, 0.5, 0.5519], ["N", 0.1667, 0.8333, 0.5519], ["N", 0.0, 0.0, 0.5519], ["N", 0.1667, 0.3333, 0.5519], ["N", 0.3333, 0.6667, 0.5519], ["N", 0.3333, 0.1667, 0.5519], ["N", 0.5, 0.5, 0.5519], ["N", 0.6667, 0.8333, 0.5519], ["N", 0.5, 0.0, 0.5519], ["N", 0.6667, 0.3333, 0.5519], ["N", 0.8333, 0.6667, 0.5519], ["N", 0.8333, 0.1667, 0.5519], ["Ga", 0.0, 0.5, 0.5084], ["Ga", 0.1667, 0.8333, 0.5084], ["Ga", 0.0, 0.0, 0.5084], ["Ga", 0.1667, 0.3333, 0.5084], ["Ga", 0.3333, 0.6667, 0.5084], ["Ga", 0.3333, 0.1667, 0.5084], ["Ga", 0.5, 0.5, 0.5084], ["Ga", 0.6667, 0.8333, 0.5084], ["Ga", 0.5, 0.0, 0.5084], ["Ga", 0.6667, 0.3333, 0.5084], ["Ga", 0.8333, 0.6667, 0.5084], ["Ga", 0.8333, 0.1667, 0.5084], ["N", 0.1667, 0.6667, 0.4942], ["N", 0.3333, 1.0, 0.4942], ["N", 0.1667, 0.1667, 0.4942], ["N", 0.3333, 0.5, 0.4942], ["N", 0.5, 0.8333, 0.4942], ["N", 0.5, 0.3333, 0.4942], ["N", 0.6667, 0.6667, 0.4942], ["N", 0.8333, 1.0, 0.4942], ["N", 0.6667, 0.1667, 0.4942], ["N", 0.8333, 0.5, 0.4942], ["N", 0.0, 0.8333, 0.4942], ["N", 1.0, 0.3333, 0.4942], ["Ga", 0.1667, 0.6667, 0.4507], ["Ga", 0.3333, 1.0, 0.4507], ["Ga", 0.1667, 0.1667, 0.4507], ["Ga", 0.3333, 0.5, 0.4507], ["Ga", 0.5, 0.8333, 0.4507], ["Ga", 0.5, 0.3333, 0.4507], ["Ga", 0.6667, 0.6667, 0.4507], ["Ga", 0.8333, 1.0, 0.4507], ["Ga", 0.6667, 0.1667, 0.4507], ["Ga", 0.8333, 0.5, 0.4507], ["Ga", 0.0, 0.8333, 0.4507], ["Ga", 1.0, 0.3333, 0.4507], ["N", 0.0, 0.5, 0.4364], ["N", 0.1667, 0.8333, 0.4364], ["N", 0.0, 0.0, 0.4364], ["N", 0.1667, 0.3333, 0.4364], ["N", 0.3333, 0.6667, 0.4364], ["N", 0.3333, 0.1667, 0.4364], ["N", 0.5, 0.5, 0.4364], ["N", 0.6667, 0.8333, 0.4364], ["N", 0.5, 0.0, 0.4364], ["N", 0.6667, 0.3333, 0.4364], ["N", 0.8333, 0.6667, 0.4364], ["N", 0.8333, 0.1667, 0.4364], ["Ga", 0.0, 0.5, 0.3929], ["Ga", 0.1667, 0.8333, 0.3929], ["Ga", 0.0, 0.0, 0.3929], ["Ga", 0.1667, 0.3333, 0.3929], ["Ga", 0.3333, 0.6667, 0.3929], ["Ga", 0.3333, 0.1667, 0.3929], ["Ga", 0.5, 0.5, 0.3929], ["Ga", 0.6667, 0.8333, 0.3929], ["Ga", 0.5, 0.0, 0.3929], ["Ga", 0.6667, 0.3333, 0.3929], ["Ga", 0.8333, 0.6667, 0.3929], ["Ga", 0.8333, 0.1667, 0.3929], ["N", 0.1667, 0.6667, 0.3787], ["N", 0.3333, 1.0, 0.3787], ["N", 0.1667, 0.1667, 0.3787], ["N", 0.3333, 0.5, 0.3787], ["N", 0.5, 0.8333, 0.3787], ["N", 0.5, 0.3333, 0.3787], ["N", 0.6667, 0.6667, 0.3787], ["N", 0.8333, 1.0, 0.3787], ["N", 0.6667, 0.1667, 0.3787], ["N", 0.8333, 0.5, 0.3787], ["N", 0.0, 0.8333, 0.3787], ["N", 1.0, 0.3333, 0.3787], ["H", 0.3333, 1.0, 0.356], ["H", 0.1667, 0.1667, 0.356], ["H", 0.3333, 0.5, 0.356], ["H", 0.5, 0.8333, 0.356], ["H", 0.6667, 0.6667, 0.356], ["H", 0.6667, 0.1667, 0.356], ["H", 0.8333, 0.5, 0.356], ["H", 0.0, 0.8333, 0.356], ["H", 1.0, 0.3333, 0.356], ["Ga", 0.9968, 0.498, 0.0003], ["Ga", 0.1718, 0.8351, 0.9981], ["Ga", 0.0074, 0.0068, 0.9976], ["Ga", 0.1741, 0.338, 0.0003], ["Ga", 0.331, 0.6654, 0.9991], ["Ga", 0.3407, 0.1726, 0.0008], ["Ga", 0.4997, 0.5071, 0.9995], ["Ga", 0.6697, 0.8329, 0.0031], ["Ga", 0.5041, 0.9997, 0.9996], ["Ga", 0.6659, 0.3362, 0.0023], ["Ga", 0.8356, 0.667, 0.0013], ["Ga", 0.8371, 0.1697, 0.0022], ["N", 0.1639, 0.6664, 0.0137], ["N", 0.3378, 0.0025, 0.0133], ["N", 0.1712, 0.1692, 0.014], ["N", 0.3342, 0.504, 0.0155], ["N", 0.4993, 0.8313, 0.0143], ["N", 0.5014, 0.3411, 0.015], ["N", 0.6701, 0.6671, 0.0152], ["N", 0.8398, 0.0028, 0.0142], ["N", 0.6687, 0.1686, 0.0148], ["N", 0.8345, 0.5003, 0.0159], ["N", 0.0051, 0.8383, 0.0123], ["N", 0.0054, 0.3357, 0.0142], ["Ga", 0.1663, 0.6666, 0.0572], ["Ga", 0.3339, 0.0001, 0.0572], ["Ga", 0.1671, 0.167, 0.0574], ["Ga", 0.3336, 0.5008, 0.0579], ["Ga", 0.4988, 0.8325, 0.0577], ["Ga", 0.4999, 0.335, 0.058], ["Ga", 0.6666, 0.6656, 0.0581], ["Ga", 0.8352, 0.0005, 0.0578], ["Ga", 0.6664, 0.1666, 0.058], ["Ga", 0.8337, 0.5, 0.0584], ["Ga", 0.0013, 0.8346, 0.0567], ["Ga", 0.0015, 0.3344, 0.0578], ["N", 0.0, 0.5, 0.072], ["N", 0.1667, 0.8333, 0.072], ["N", 0.0, 0.0, 0.072], ["N", 0.1667, 0.3333, 0.072], ["N", 0.3333, 0.6667, 0.072], ["N", 0.3333, 0.1667, 0.072], ["N", 0.5, 0.5, 0.072], ["N", 0.6667, 0.8333, 0.072], ["N", 0.5, 0.0, 0.072], ["N", 0.6667, 0.3333, 0.072], ["N", 0.8333, 0.6667, 0.072], ["N", 0.8333, 0.1667, 0.072], ["Ga", 0.0, 0.5, 0.1155], ["Ga", 0.1667, 0.8333, 0.1155], ["Ga", 0.0, 0.0, 0.1155], ["Ga", 0.1667, 0.3333, 0.1155], ["Ga", 0.3333, 0.6667, 0.1155], ["Ga", 0.3333, 0.1667, 0.1155], ["Ga", 0.5, 0.5, 0.1155], ["Ga", 0.6667, 0.8333, 0.1155], ["Ga", 0.5, 0.0, 0.1155], ["Ga", 0.6667, 0.3333, 0.1155], ["Ga", 0.8333, 0.6667, 0.1155], ["Ga", 0.8333, 0.1667, 0.1155], ["N", 0.1667, 0.6667, 0.1297], ["N", 0.3333, 1.0, 0.1297], ["N", 0.1667, 0.1667, 0.1297], ["N", 0.3333, 0.5, 0.1297], ["N", 0.5, 0.8333, 0.1297], ["N", 0.5, 0.3333, 0.1297], ["N", 0.6667, 0.6667, 0.1297], ["N", 0.8333, 1.0, 0.1297], ["N", 0.6667, 0.1667, 0.1297], ["N", 0.8333, 0.5, 0.1297], ["N", 0.0, 0.8333, 0.1297], ["N", 1.0, 0.3333, 0.1297], ["Ga", 0.1667, 0.6667, 0.1733], ["Ga", 0.3333, 1.0, 0.1733], ["Ga", 0.1667, 0.1667, 0.1733], ["Ga", 0.3333, 0.5, 0.1733], ["Ga", 0.5, 0.8333, 0.1733], ["Ga", 0.5, 0.3333, 0.1733], ["Ga", 0.6667, 0.6667, 0.1733], ["Ga", 0.8333, 1.0, 0.1733], ["Ga", 0.6667, 0.1667, 0.1733], ["Ga", 0.8333, 0.5, 0.1733], ["Ga", 0.0, 0.8333, 0.1733], ["Ga", 1.0, 0.3333, 0.1733], ["N", 0.0, 0.5, 0.1875], ["N", 0.1667, 0.8333, 0.1875], ["N", 0.0, 0.0, 0.1875], ["N", 0.1667, 0.3333, 0.1875], ["N", 0.3333, 0.6667, 0.1875], ["N", 0.3333, 0.1667, 0.1875], ["N", 0.5, 0.5, 0.1875], ["N", 0.6667, 0.8333, 0.1875], ["N", 0.5, 0.0, 0.1875], ["N", 0.6667, 0.3333, 0.1875], ["N", 0.8333, 0.6667, 0.1875], ["N", 0.8333, 0.1667, 0.1875], ["Ga", 0.0, 0.5, 0.231], ["Ga", 0.1667, 0.8333, 0.231], ["Ga", 0.0, 0.0, 0.231], ["Ga", 0.1667, 0.3333, 0.231], ["Ga", 0.3333, 0.6667, 0.231], ["Ga", 0.3333, 0.1667, 0.231], ["Ga", 0.5, 0.5, 0.231], ["Ga", 0.6667, 0.8333, 0.231], ["Ga", 0.5, 0.0, 0.231], ["Ga", 0.6667, 0.3333, 0.231], ["Ga", 0.8333, 0.6667, 0.231], ["Ga", 0.8333, 0.1667, 0.231], ["N", 0.1667, 0.6667, 0.2452], ["N", 0.3333, 1.0, 0.2452], ["N", 0.1667, 0.1667, 0.2452], ["N", 0.3333, 0.5, 0.2452], ["N", 0.5, 0.8333, 0.2452], ["N", 0.5, 0.3333, 0.2452], ["N", 0.6667, 0.6667, 0.2452], ["N", 0.8333, 1.0, 0.2452], ["N", 0.6667, 0.1667, 0.2452], ["N", 0.8333, 0.5, 0.2452], ["N", 0.0, 0.8333, 0.2452], ["N", 1.0, 0.3333, 0.2452], ["H", 0.3333, 1.0, 0.2679], ["H", 0.1667, 0.1667, 0.2679], ["H", 0.3333, 0.5, 0.2679], ["H", 0.5, 0.8333, 0.2679], ["H", 0.6667, 0.6667, 0.2679], ["H", 0.6667, 0.1667, 0.2679], ["H", 0.8333, 0.5, 0.2679], ["H", 0.0, 0.8333, 0.2679], ["H", 1.0, 0.3333, 0.2679], ["O", 0.143, 0.5764, 0.7067], ["Be", 0.3287, 0.4055, 0.8876], ["O", 0.7257, 0.0938, 0.8313], ["O", 0.1174, 0.0736, 0.8603], ["O", 0.102, 0.4271, 0.8132], ["Ga", 0.2696, 0.2959, 0.724], ["O", 0.6377, 0.3558, 0.8783], ["O", 0.0655, 0.7737, 0.7588], ["O", 0.9888, 0.219, 0.8685], ["O", 0.1843, 0.0001, 0.9147], ["O", 0.0825, 0.213, 0.7797], ["Be", 0.5971, 0.1746, 0.7785], ["Be", 0.9122, 0.3055, 0.9447], ["Be", 0.711, 0.6463, 0.7722], ["O", 0.527, 0.1577, 0.9188], ["O", 0.9498, 0.3514, 0.9134], ["Be", 0.2311, 0.711, 0.7244], ["Be", 0.2373, 0.2454, 0.7855], ["Be", 0.0709, 0.8914, 0.7368], ["Be", 0.4605, 0.7429, 0.7942], ["Be", 0.6454, 0.9725, 0.76], ["O", 0.8807, 0.6587, 0.6613], ["O", 0.5784, 0.9025, 0.7943], ["Ga", 0.2199, 0.2052, 0.9412], ["O", 0.5859, 0.2899, 0.7561], ["Be", 0.7526, 0.9993, 0.8015], ["O", 0.9841, 0.943, 0.7615], ["Be", 0.7033, 0.9496, 0.6951], ["Be", 0.6281, 0.8533, 0.8906], ["Be", 0.8534, 0.3439, 0.7612], ["Ga", 0.3368, 0.9248, 0.8721], ["O", 0.087, 0.8862, 0.8154], ["O", 0.2553, 0.678, 0.7567], ["Be", 0.1184, 0.6382, 0.8809], ["Be", 0.3348, 0.0056, 0.7117], ["O", 0.1988, 0.9989, 0.7153], ["O", 0.7546, 0.53, 0.7155], ["Be", 0.5975, 0.6918, 0.9465], ["O", 0.4861, 0.1382, 0.7045], ["Be", 0.9982, 0.3367, 0.6717], ["O", 0.3698, 0.1971, 0.9596], ["Be", 0.8442, 0.9224, 0.7448], ["Be", 0.4859, 0.5045, 0.6928], ["Be", 0.5061, 0.693, 0.6762], ["O", 0.4792, 0.7475, 0.8753], ["Ga", 0.7, 0.9973, 0.9461], ["O", 0.6445, 0.8373, 0.6679], ["O", 0.0501, 0.4964, 0.8654], ["O", 0.3261, 0.4143, 0.8002], ["Be", 0.2323, 0.1024, 0.8855], ["O", 0.1204, 0.6367, 0.9152], ["Be", 0.8343, 0.7971, 0.8868], ["Be", 0.2493, 0.922, 0.9295], ["Be", 0.0214, 0.7918, 0.6751], ["O", 0.0301, 0.9547, 0.6653], ["Ga", 0.8356, 0.5354, 0.806], ["Be", 0.8138, 0.2242, 0.7079], ["Be", 0.9832, 0.1544, 0.6939], ["O", 0.5379, 0.9973, 0.9598], ["O", 0.1567, 0.4281, 0.6611], ["O", 0.8266, 0.6282, 0.9617], ["O", 0.2472, 0.2458, 0.9011], ["Be", 0.5072, 0.0058, 0.9237], ["O", 0.2939, 0.6374, 0.9587], ["O", 0.1706, 0.8107, 0.6649], ["Be", 0.9325, 0.9171, 0.6927], ["O", 0.5539, 0.0499, 0.7509], ["O", 0.4387, 0.9061, 0.8425], ["Be", 0.2254, 0.7101, 0.9407], ["O", 0.8275, 0.6913, 0.7952], ["Be", 0.562, 0.0845, 0.6822], ["O", 0.7326, 0.7413, 0.7433], ["O", 0.3538, 0.8927, 0.9122], ["O", 0.373, 0.6533, 0.8208], ["Be", 0.1437, 0.0341, 0.8289], ["Be", 0.4916, 0.3488, 0.7611], ["O", 0.6555, 0.3456, 0.9613], ["Be", 0.9958, 0.3532, 0.8816], ["O", 0.1967, 0.8266, 0.9576], ["O", 0.7603, 0.2286, 0.7834], ["Be", 0.3262, 0.8346, 0.6739], ["O", 0.4591, 0.9722, 0.6616], ["O", 0.465, 0.6509, 0.767], ["O", 0.8483, 0.5284, 0.9169], ["O", 0.3792, 0.1122, 0.8698], ["O", 0.9498, 0.8017, 0.7086], ["O", 0.49, 0.4743, 0.8803], ["O", 0.3428, 0.8622, 0.7121], ["O", 0.486, 0.5558, 0.9608], ["O", 0.5761, 0.5019, 0.7733], ["Be", 0.44, 0.6408, 0.8992], ["O", 0.5919, 0.8717, 0.7297], ["Be", 0.3422, 0.33, 0.8281], ["Be", 0.6155, 0.6041, 0.8896], ["Be", 0.7335, 0.4214, 0.7409], ["Ga", 0.0693, 0.6142, 0.7703], ["Be", 0.9937, 0.829, 0.7851], ["Be", 0.0394, 0.9454, 0.9293], ["O", 0.8868, 0.0028, 0.8147], ["O", 0.325, 0.1572, 0.6652], ["O", 0.7584, 0.6351, 0.8781], ["O", 0.7779, 0.8949, 0.8756], ["O", 0.2086, 0.3511, 0.9596], ["O", 0.3486, 0.697, 0.6656], ["Be", 0.547, 0.4007, 0.8606], ["Be", 0.5518, 0.0104, 0.8211], ["O", 0.8604, 0.9873, 0.7078], ["O", 0.4419, 0.3602, 0.7041], ["O", 0.0196, 0.4157, 0.759], ["O", 0.3328, 0.26, 0.7584], ["Be", 0.9825, 0.5024, 0.9228], ["O", 0.5004, 0.5546, 0.6608], ["Be", 0.5922, 0.1895, 0.7318], ["O", 0.6297, 0.976, 0.9092], ["O", 0.9162, 0.8166, 0.9163], ["Be", 0.2171, 0.5638, 0.6788], ["O", 0.3168, 0.5106, 0.9106], ["Ga", 0.8592, 0.0532, 0.8521], ["Be", 0.3176, 0.5798, 0.7505], ["O", 0.8451, 0.163, 0.9605], ["O", 0.6267, 0.3361, 0.6649], ["Be", 0.1835, 0.0787, 0.6852], ["O", 0.269, 0.1653, 0.8133], ["O", 0.6878, 0.8369, 0.9619], ["Be", 0.2573, 0.4779, 0.8236], ["Be", 0.7654, 0.2434, 0.8174], ["Be", 0.4542, 0.5188, 0.7831], ["O", 0.5992, 0.702, 0.9124], ["O", 0.6983, 0.0925, 0.6921], ["Be", 0.1321, 0.2232, 0.8654], ["Be", 0.0888, 0.4247, 0.7263], ["Be", 0.0703, 0.3445, 0.7843], ["O", 0.0408, 0.6276, 0.8122], ["O", 0.054, 0.0404, 0.9565], ["Be", 0.4279, 0.1889, 0.8219], ["O", 0.9356, 0.4489, 0.9605], ["Ga", 0.7993, 0.4811, 0.6792], ["O", 0.9156, 0.42, 0.6625], ["O", 0.8018, 0.014, 0.7655], ["Be", 0.9612, 0.0591, 0.7821], ["O", 0.1637, 0.7739, 0.8616], ["O", 0.7641, 0.302, 0.7269], ["Be", 0.4824, 0.9183, 0.7304], ["O", 0.4918, 0.3461, 0.8306], ["O", 0.8349, 0.3979, 0.8287], ["O", 0.5184, 0.1282, 0.8089], ["Be", 0.5192, 0.2351, 0.9458], ["O", 0.9747, 0.2885, 0.7068], ["Be", 0.7984, 0.474, 0.9515], ["Be", 0.016, 0.4801, 0.8312], ["Be", 0.8107, 0.6853, 0.7219], ["Be", 0.1051, 0.7722, 0.8299], ["Be", 0.4241, 0.7602, 0.8459], ["Be", 0.877, 0.6764, 0.93], ["Be", 0.572, 0.7196, 0.7358], ["Be", 0.7582, 0.4964, 0.8884], ["O", 0.8486, 0.4892, 0.7666], ["Be", 0.3176, 0.5094, 0.9457], ["O", 0.1336, 0.179, 0.6986], ["O", 0.2584, 0.3679, 0.8528], ["O", 0.492, 0.6297, 0.709], ["O", 0.2372, 0.4386, 0.7349], ["Be", 0.4665, 0.2566, 0.6837], ["O", 0.9425, 0.1783, 0.6593], ["Be", 0.5234, 0.2091, 0.888]]}, "definitions": "The barrier for holes is the channel's valence edge less the insulator's, and that for electrons is the insulator's conduction edge less the channel's. By our own rule, the glass's valence edge passes over one filled level for every 20 anions, which in oxides usually puts it 0.2 to 0.7 eV under the highest, and with nitrogen can put it further. Its conduction edge passes over up to as many empty levels that are spread over fewer than ten atoms.", "run_times": ["r²SCAN and HSE06 on the channel's crystal (4 atoms): 11 s on 16 vCPUs (Intel Xeon).", "melt, quench and vibrations of the glass with PET-MAD, 6 runs (156 atoms): 3,368 to 5,011 s each on 4 vCPUs (AMD EPYC).", "r²SCAN relaxation of the glass in the DFT code, 6 runs (156 atoms): 132 to 543 s each on 16 vCPUs (AMD EPYC, Intel Xeon).", "levels of the glass in the DFT code, once with HSE06 and twice with dielectric-dependent PBE0, 6 runs (156 atoms): 239 to 537 s each on 16 vCPUs (AMD EPYC, Intel Xeon).", "melt and quench of the insulator on the channel with PET-MAD, 10 runs (333 atoms): 905 to 2,586 s each on 16 vCPUs (AMD EPYC, Intel Xeon).", "r²SCAN relaxation of the stack in the DFT code, 10 runs (423 atoms): 280 to 641 s each on 16 vCPUs (AMD EPYC, Intel Xeon)."]}